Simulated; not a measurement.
{"formula": "Ba2ZrVO6", "space_group": "I4/mmm", "property": "band gap and magnetic moments under pressure", "method": {"name": "r²SCAN+U (U = 1 eV on V), from cells of slightly less and more volume with the shape and atoms relaxed, at 0 K", "program": "dft", "known_error": "In our tests of r²SCAN on nine mostly stiff crystals without moments, the gap's dE/d ln V was on average 1.0 eV from the measured one and its dE/dP 7 meV per GPa, though a soft crystal's error per GPa can be many times that, and those tests say nothing of a magnet's slopes."}, "notes": ["The remaining notes are on the crystal's structure and ground state.", "r²SCAN+U can choose the wrong magnetic order, or give one to a crystal that really has none.", "A U can give moments to a compound with one d electron that really has none, as it does the metal SrVO₃, and VO₂, whose ions really pair."], "caution": "The crystal's structure or ground state is in some doubt; see the notes after the results.", "structure": {"cell": {"a": 5.806, "c": 8.027}, "sites": [["Ba", "4d", 0, 0.5, 0.25], ["Zr", "2a", 0, 0, 0], ["V", "2b", 0, 0, 0.5], ["O", "4e", 0, 0, 0.2663], ["O", "8h", 0.2547, 0.2547, 0]], "relaxed_in": "r²SCAN+U (U = 1 eV on V)", "starting_structure": "a calculated one from the Alexandria database"}, "values": {"gap_slope_with_pressure_meV_per_GPa": -18.0, "gap_slope_with_log_volume_eV": 2.97, "least_direct_gap_slope_with_log_volume_eV": 2.97, "log_moment_slope_with_log_volume": 0.65, "hydrostatic_bulk_modulus_GPa": 166}, "ground_state": {"method": "r²SCAN+U", "program": "dft", "energy_above_hull_meV_per_atom": 38, "band_gap_eV": 0.8, "magnetic_order": "antiferromagnetic"}, "notes_on_the_results": {"notes": ["With 2% less and more volume (steps of 0.02 in ln V), and the shape and atoms relaxed, in the same magnetic order, the pressure changes by +3.48 and −3.14 GPa, which is a bulk modulus of 166 GPa. Each 1% of volume changes a by 0.36% and c by 0.27%.", "The r²SCAN+U gap changes by −58 meV when squeezed and by +61 meV when stretched, so dE/d ln V is 2.97 eV and dE/dP is −18.0 meV per GPa.", "The gap stays direct, so the least direct gap has nearly the same slope.", "The integral of the spin density's size, which is 0.12 μB per atom, changes by −1.25% when squeezed and by +1.34% when stretched, so d ln m/d ln V is 0.65.", "The remaining notes are on the crystal's structure and ground state.", "The lowest calculated mixture of competing phases rests on the fitted energy of V, with which that metal's compounds are usually off by 0.1 eV for each of its atoms, and seldom by over 0.3. Alloys and other metal-rich compounds of V are left out in r²SCAN+U, and one of them might lower the mixture."]}, "run_times": {"this_property": ["r²SCAN+U relaxation in a fixed cell, 6 runs (20 atoms, 150 k-points, spin-polarised): from 18 s (1 step) to 53 s (4 steps) on 16 vCPUs, summing to 3.5 min.", "r²SCAN+U single point with band energies, 3 runs (20 atoms, 150 k-points, bands at 42 k-points, spin-polarised): 16 to 26 s each on 16 vCPUs, summing to 67 s.", "Together these used 74 vCPU-minutes."]}}